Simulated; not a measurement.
{"formula": "Sc5ZrIn2", "space_group": "Pbam", "property": "magnetic moments under pressure", "method": {"name": "r²SCAN, from cells of slightly less and more volume with the shape and atoms relaxed, at 0 K", "program": "dft", "known_error": "In our tests of r²SCAN on three strongly magnetic metals, the net moment's fall with pressure was within 12% of the measured one in two of them, but three times too small in YFe₂, and in 29 crystals whose d ln m/d ln V was 1 or more, another meta-GGA found no magnetic order in half, and typically differed by a factor of two in the rest."}, "notes": ["The remaining notes are on the crystal's structure and ground state.", "r²SCAN can give a metal moments that are too large, or that the real one lacks, and can choose the wrong order."], "structure": {"cell": {"a": 6.399, "b": 12.804, "c": 4.504}, "sites": [["Sc", "2a", 0, 0, 0], ["Sc", "4g", -0.0011, 0.2494, 0], ["Sc", "4h", 0.2475, 0.624, 0.5], ["Zr", "2c", 0, 0.5, 0], ["In", "4h", 0.2484, 0.8744, 0.5]], "relaxed_in": "r²SCAN", "starting_structure": "a calculated one from the Alexandria database"}, "values": {"log_moment_slope_with_log_volume": 0.51, "hydrostatic_bulk_modulus_GPa": 69.8}, "ground_state": {"method": "r²SCAN", "program": "dft", "energy_above_hull_meV_per_atom": 32, "magnetic_order": "ferromagnetic"}, "notes_on_the_results": {"notes": ["With 2% less and more volume (steps of 0.02 in ln V), and the shape and atoms relaxed, in the same magnetic order, the pressure changes by +1.45 and −1.34 GPa, which is a bulk modulus of 69.8 GPa. Each 1% of volume changes a by 0.34%, b by 0.34% and c by 0.32%.", "The integral of the spin density's size, which is 0.59 μB per atom, changes by −1.06% when squeezed and by +0.98% when stretched, so d ln m/d ln V is 0.51. The net moment changes by −0.040 and +0.037 μB per formula unit."]}, "run_times": {"this_property": ["r²SCAN relaxation in a fixed cell, 6 runs (16 atoms, 240 k-points, spin-polarised): from 46 s (1 step) to 2.4 min (3 steps) on 16 vCPUs (Intel Xeon), summing to 9.2 min."]}}